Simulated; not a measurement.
{"molecule": "OsBr4", "what": "The cross section and rate for the ionisation of osmium tetrabromide by electrons, with its polarisability, in the gas", "formula": "Br4Os", "about": "Each species is calculated as one molecule in vacuum, in its lowest form found. Molecules are chosen to fill series, and some have never been made.", "series": ["The ions of MBr4, in the gas", "The ions of OsX4, in the gas", "The ions of OsBrₙ, in the gas"], "method": {"structure": "The lowest form found of the neutral, a singlet, from starts that the learned potential OrbMol-v2 proposed. It was relaxed in ωB97X-D3(BJ), in PySCF.", "cross_section": "The binary-encounter-Bethe (BEB) model of Kim and Rudd (Phys. Rev. A 50, 3954), a formula with no fitted constant, on the binding and kinetic energies of Hartree–Fock orbitals from PySCF 2.15.1. Those are in def2-TZVP. The level with the largest share (87%) of the orbital that ωB97X-D3(BJ)'s ion lacks is moved to ωB97M-V's vertical ionisation energy, as is any that lies above that, and the others keep Hartree–Fock's energies, which are often too deep. The rates depend strongly on those levels, so they're rougher than the peak. It's the total over all the ions that a collision gives, but leaves out excitation followed by autoionisation. Orbitals of like energies are listed together. Atoms beyond Ne have that basis uncontracted, and SBKJC core potentials, after Huo and Kim (Chem. Phys. Lett. 319, 576). Ionisation from those cores is left out.", "on_G₀W₀'s_levels": "The same sum, on ωB97X-D3(BJ)'s orbitals in that basis, with their binding energies from PySCF's G₀W₀ (density-fitted, by analytic continuation), and with no level moved. Each estimates a band of the photoelectron spectrum, without spin–orbit coupling, though beyond about 20 eV a real band often breaks up into satellites. Levels that DFT puts deeper than 40 eV only keep DFT's energies, and are marked so. A level's make-up is Löwdin's, in the free atoms' orbitals.", "dipole_and_polarisability": "ωB97M-V without its VV10 term, in PySCF, with all electrons in x2c-TZVPPall and diffuse functions. The polarisability is the electronic part alone, from the dipole in small static fields."}, "checks_against_measurements": ["On 1 measured peak cross section of a transition metal's compound, BEB on Hartree–Fock's levels is off by 0.30 Å² (2.0%), but that is too few to judge. BEB on G₀W₀'s levels is off by 9.7%.", "The rates, and the cross sections away from the peak, aren't checked.", "On 23 measured first photoelectron bands of transition metals' compounds (mostly closed shells), G₀W₀ is off by a mean of 0.25 eV (2.6%) and at most 0.7 eV, which passes the limit of 5% that was set beforehand. Their deeper levels aren't checked.", "On 16 measured polarisabilities (of hydrides, halides, three metallocenes and OsO4), ωB97M-V is off by a mean of 0.31 Å³ (3.6%), which passes the limit of 6% that was set beforehand, as do its trends. It had no case like this one, so this counts as unchecked."], "doubts": ["Some of these results are doubtful; see the notes after them."], "vertical_ionisation_energy_eV": {"ωB97M-V": 8.93, "PBE0-D3(BJ)": 8.61, "r²SCAN-D4": 8.37, "B2GP-PLYP-D3(BJ)": 8.44, "CCSD(T)": 8.69}, "Hartree–Fock_orbitals_[binding_eV,kinetic_eV,electrons]": [[10.4, 35.1, 4, "moved to the ionisation energy"], [11.7, 19.1, 6], [12.9, 17.2, 6], [14.5, 27.8, 6], [15.0, 19.0, 2], [15.9, 40.2, 4], [28.6, 14.7, 6], [29.1, 13.1, 2], [65.7, 56.5, 6], [110.8, 42.7, 2]], "BEB_cross_section_Å²": {"10 eV": 0.352, "12 eV": 1.11, "15 eV": 3.7, "20 eV": 8.85, "30 eV": 15.0, "50 eV": 19.4, "70 eV": 19.9, "100 eV": 18.9, "200 eV": 14.5, "500 eV": 8.27, "1000 eV": 4.95}, "its_peak": {"eV": 65, "Å²": 20.0}, "BEB_rate_coefficient_for_Maxwellian_electrons_m³_per_s": {"kT = 2 eV": {"value": 6.9e-16, "with_the_methods'_highest_and_lowest_ionisation_energies": [6.9e-16, 8.9e-16]}, "kT = 3 eV": {"value": 5.2e-15, "with_the_methods'_highest_and_lowest_ionisation_energies": [5.2e-15, 6e-15]}, "kT = 5 eV": {"value": 3.2e-14, "with_the_methods'_highest_and_lowest_ionisation_energies": [3.2e-14, 3.5e-14]}, "kT = 10 eV": {"value": 1.5e-13, "with_the_methods'_highest_and_lowest_ionisation_energies": [1.5e-13, 1.6e-13]}}, "on_G₀W₀'s_levels": {"G₀W₀_levels_[binding_eV,kinetic_eV,electrons,make-up]": [[8.6, 40.8, 4, "58% Br 4p, 42% Os 5d"], [10.8, 19.3, 6, "100% Br 4p"], [11.9, 17.5, 6, "97% Br 4p"], [13.0, 32.2, 4, "57% Os 5d, 42% Br 4p"], [13.3, 29.7, 6, "60% Br 4p, 36% Os 5d"], [13.9, 19.1, 2, "76% Br 4p"], [24.3, 15.0, 6, "94% Br 4s"], [24.7, 13.4, 2, "83% Br 4s"], [58.3, 56.7, 6, "99% Os 5p", "DFT's"], [99.0, 43.5, 2, "98% Os 5s", "DFT's"]], "BEB_cross_section_Å²": {"10 eV": 0.442, "12 eV": 1.62, "15 eV": 5.48, "20 eV": 11.4, "30 eV": 18.3, "50 eV": 22.9, "70 eV": 23.2, "100 eV": 21.8, "200 eV": 16.4, "500 eV": 9.3, "1000 eV": 5.55}, "its_peak": {"eV": 62, "Å²": 23.3}, "BEB_rate_coefficient_for_Maxwellian_electrons_m³_per_s": {"kT = 2 eV": 9.7e-16, "kT = 3 eV": 7.1e-15, "kT = 5 eV": 4.1e-14, "kT = 10 eV": 1.9e-13}, "agreement": "Its first level, at 8.64 eV, is 2% below ωB97M-V's vertical ionisation energy without its spin–orbit shift. Its peak is 17% above that on Hartree–Fock's levels, and its rate at kT = 3 eV is 37% above theirs."}, "in_ωB97M-V": {"dipole_moment_D": 0.0, "mean_polarisability_Å³": 20.7}, "atoms_in_ωB97X-D3(BJ)_Å": "Os 0.000 0.000 0.000; Br -0.419 -0.084 2.285; Br -1.783 -0.951 -1.149; Br 0.259 2.214 -0.661; Br 1.942 -1.187 -0.475", "notes_on_the_results": {"doubts": ["The methods disagree on the spin of OsBr4: the quintet is lower in PBE0-D3(BJ) and r²SCAN-D4, by up to 0.02 eV. The relaxed OsBr4 is taken as the singlet in every method."]}, "run_times": ["ωB97X-D3(BJ) relaxations of a neutral species, with its vibrations, and its single points in four functionals and with spin–orbit coupling, and its ions at that structure, its Hartree–Fock orbitals and its dipole in small fields, in PySCF (5 atoms): 4,779 s on 8 vCPUs (AMD EPYC).", "a repeat of a neutral's Hartree–Fock orbitals, in PySCF (5 atoms): 14 s on 16 vCPUs (AMD EPYC).", "ωB97X-D3(BJ) single points of a neutral and its cation, with the neutral's Hartree–Fock orbitals and G0W0 levels, in PySCF (5 atoms): 212 s on 8 vCPUs (AMD EPYC)."]}